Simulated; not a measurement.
{"formula": "CaYSe2F", "space_group": "P4/nmm", "property": "spin–orbit splittings at the band edges", "method": {"name": "r²SCAN with spin–orbit coupling", "program": "dft", "known_error": "In our tests on 11 semiconductors with no atom heavier than tellurium, r²SCAN's split-off energies were typically 5% under the measured ones (in Carrier and Wei, arXiv:cond-mat/0403409), while its gaps are usually too narrow, and its spin splittings have had only one test against measurement (Sakano et al., arXiv:1205.3005)."}, "notes": ["The bands, and so the gap, were made self-consistent with spin–orbit coupling, with no atom moved.", "The crystal has an inversion, which with time reversal keeps every level twofold, so no band's spins are split.", "Coordinates of k are in the reciprocal axes of the conventional cell."], "caution": "The crystal's structure or ground state is in some doubt; see the notes after the results.", "values": {"r²SCAN_gap_without_the_coupling_eV": 0.14, "r²SCAN_gap_with_the_coupling_eV": 0.13, "valence_top_at": "near k = (0.48, 0, 0)", "conduction_bottom_at": "Γ", "valence_spin_splitting_meV": 0, "valence_spin_splitting_coefficient_α_eV_Å": 0, "conduction_spin_splitting_meV": 0, "conduction_spin_splitting_coefficient_α_eV_Å": 0}, "structure": {"origin_choice": 2, "cell": {"a": 4.003, "c": 14.216}, "sites": [["Ca", "2c", 0.25, 0.25, 0.0887], ["Y", "2c", 0.25, 0.25, 0.6292], ["Se", "2c", 0.25, 0.25, 0.4093], ["Se", "2c", 0.25, 0.25, 0.8124], ["F", "2a", 0.75, 0.25, 0]], "relaxed_in": "r²SCAN", "starting_structure": "a calculated one from the Alexandria database"}, "ground_state": {"method": "r²SCAN", "program": "dft", "energy_above_hull_meV_per_atom": 108, "magnetic_order": "none"}, "notes_on_the_results": {"notes": ["Without the coupling, neither edge is a threefold level that lies clear of the other bands, so no split-off energy is given.", "The remaining notes are on the crystal's structure and ground state.", "In r²SCAN, a gap as narrow as this crystal's is often half the real one, or less."]}, "run_times": {"this_property": ["r²SCAN+SOC single point with band energies (10 atoms, 64 k-points, with a search for the band edges over many further k-points): 12 s on 16 vCPUs (AMD EPYC)."]}}